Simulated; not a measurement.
{"formula": "RbGa3P6O20", "space_group": "C222_1", "property": "band gap", "method": {"name": "HSE06, without phonons or spin–orbit coupling, but for the values that name the coupling", "program": "dft"}, "notes": ["Coordinates of k are in the reciprocal axes of the conventional cell."], "values": {"band_gap_eV": 6.85, "gap_type": "indirect", "valence_top_at": "zone-boundary point k = (0, 1, 0)", "conduction_bottom_at": "Γ", "least_direct_gap_eV": 6.89, "least_direct_gap_at": "Γ", "band_gap_with_spin_orbit_eV": 6.85}, "structure": {"cell": {"a": 10.017, "b": 13.104, "c": 12.081}, "sites": [["Rb", "4a", 0.0282, 0, 0], ["Ga", "4a", 0.6363, 0, 0], ["Ga", "4b", 0, 0.2554, 0.25], ["Ga", "4b", 0, 0.7948, 0.25], ["P", "8c", 0.055, 0.2949, 0.512], ["P", "8c", 0.2305, 0.3632, 0.6832], ["P", "8c", 0.2385, 0.4358, 0.2234], ["O", "8c", 0.0152, 0.2085, 0.5882], ["O", "8c", 0.0351, 0.3878, 0.9776], ["O", "8c", 0.0802, 0.2585, 0.3965], ["O", "8c", 0.1215, 0.1451, 0.1993], ["O", "8c", 0.1296, 0.3592, 0.2081], ["O", "8c", 0.1299, 0.0984, 0.7688], ["O", "8c", 0.1417, 0.3066, 0.7604], ["O", "8c", 0.1888, 0.4809, 0.6866], ["O", "8c", 0.1993, 0.3356, 0.5574], ["O", "8c", 0.2427, 0.0054, 0.6137]], "relaxed_in": "r²SCAN", "starting_structure": "a measured one from the Crystallography Open Database"}, "ground_state": {"method": "r²SCAN", "program": "dft", "energy_above_hull_meV_per_atom": 0, "band_gap_eV": 5.62, "magnetic_order": "none"}, "notes_on_the_results": {"notes": ["Spin–orbit coupling doesn't change the gap in r²SCAN on this structure, and so is taken not to change HSE06's."], "on_the_method": {"known_error": "In our tests on 19 crystals other than halides to which it gave over 6 eV, HSE06 missed the measured gap, mostly an edge of absorption, by 0.65 eV on average, and was usually too narrow."}}, "run_times": {"this_property": ["HSE06 single point with band energies (60 atoms, 8 k-points, bands at 3 k-points): 46 s on 32 vCPUs (AMD EPYC).", "r²SCAN+SOC single point with band energies (60 atoms, 16 k-points, with a search for the band edges over many further k-points): 6.7 min on 16 vCPUs (AMD EPYC).", "Together these used 2.2 vCPU-hours.", "Of these, the runs added for a study of the band edges with spin–orbit coupling (methods run: r²SCAN+SOC) used 1.8 vCPU-hours.", "A calculation may also rest on runs that weren't added for it."]}}